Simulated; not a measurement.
{"formula": "Zr6VAs2", "space_group": "P-62m", "property": "magnetocrystalline anisotropy and orbital moments", "method": {"name": "r²SCAN with spin–orbit coupling, in the projected form, by second variation, summed by tetrahedra", "program": "dft", "known_error": "On 20 ferromagnetic metals in our tests, given their measured structures and orders, it had the measured easy direction for 16 and the anisotropy constant within a factor of two for 10, but another order can reverse its sign. r²SCAN has no unique form for spins that can tilt. On 60 random magnets with small cells, in the DFT code but with smearing, older PAW data and coarser k-meshes, the spin–orbit part in its multicollinear form, which we trust less, differed from the projected form's by a median of 21%, and had the other sign for 6. In the projected form, second variation came within 10% of self-consistent runs for 56 of the 58 of those that had both."}, "notes": ["The anisotropy is for 0 K, and includes the dipolar energy. We haven't tested the orbital moments against measurements.", "An element's sites are numbered as they come in the structure."], "caution": "The crystal's structure or ground state is in some doubt; see the notes after the results.", "values": {"anisotropy_constant_MJ_per_m3": 0.0024, "anisotropy_energy_meV_per_magnetic_atom": 0.0027, "easy_axis": "b", "hard_axis": "c", "direction_is_clear_of_the_k_point_error": false, "orbital_moments_μB": {"spins along b": {"V": -0.021}, "spins along [210]": {"V": -0.02}}}, "structure": {"cell": {"a": 7.455, "c": 3.739}, "sites": [["Zr", "3f", 0.4144, 0, 0], ["Zr", "3g", 0.7502, 0, 0.5], ["V", "1a", 0, 0, 0], ["As", "2d", "1/3", "2/3", 0.5]], "relaxed_in": "r²SCAN", "starting_structure": "a calculated one from the Open Quantum Materials Database"}, "ground_state": {"method": "r²SCAN", "program": "dft", "energy_above_hull_meV_per_atom": 84, "magnetic_order": "antiferromagnetic", "kind_of_order_is_decided_in_this_method": false}, "notes_on_the_results": {"notes": ["In the calculated order, spins are opposed in all of the V–V pairs at 3.74 Å. The real crystal's pattern can be another.", "Spin–orbit coupling is added to the collinear state by second variation. In r²SCAN the spin moments within atomic spheres are Zr1 ±0.05, V ±0.75 μB.", "The easiest direction comes out as b. Spins along [210] cost 0.0027 meV per magnetic atom more, and along c, the hardest, 0.0098. The barrier between the first two is K = 0.0024 MJ/m³, to within about 0.0028 from the k-points and how they are summed. K is too near its error, so which direction is easier isn't settled. The order has less symmetry than the crystal, and this is for the domain whose spins are reversed by the shortest step along [110] and kept by that along b.", "In meV per magnetic atom, the energy along [210] less that along b is made of −0.0031 from spin–orbit coupling in second variation with smearing, +0.0058 from removing the smearing and −0.0001 from the dipolar fields between the atoms (without a sample's shape). Half the change in each element's spin–orbit energy is Zr −0.0059, V +0.0042, As −0.0011. That splits what two elements cause together equally between them, and would add up to the first part if second order were exact. The shares leave out what removing the smearing adds, so they are at best a rough guide to which element causes the anisotropy.", "Orbital moments are means over a site's atoms, projected on orthogonalised (Löwdin) atomic orbitals, in second variation, and positive where parallel to the atom's spin.", "The dipolar part is summed over the spin density of the run without spin–orbit coupling. It leaves out each atom's field on itself, taking an atom to be all the points that lie nearest to it.", "In its projected form, r²SCAN sees the spin density only along the direction that is being tested, so a tilt of the spins away from that direction has no exchange field.", "The finest k-mesh has 1,000 points. The directions' energies are summed on it by tetrahedra, which have no smearing but converge more slowly with the k-mesh. The density, the spin and orbital moments and the elements' shares have a Gaussian smearing of 0.1 eV. The PAW data and the cutoff, of 429 eV, are the defaults of the DFT code.", "The remaining notes are on the crystal's structure and ground state.", "The magnetic order is undecided, since the lowest states are too close to rank with confidence. DFT often gives a metal weak moments that the real one lacks, so this one's may not be real."]}, "run_times": {"this_property": ["r²SCAN single point (18 atoms, 5×5×5 k-mesh, spin-polarised): 77 s on 8 vCPUs (Intel Xeon).", "NumPy and SciPy, dipolar sum over the spin density: 7 s on 8 vCPUs (Intel Xeon).", "r²SCAN single point with force-theorem magnetic anisotropy, continued from the converged state (18 atoms, 5×5×5 k-mesh, 10×10×10 k-mesh for the non-self-consistent bands, spin-polarised): 6.9 min on 8 vCPUs (Intel Xeon).", "Together these used 66 vCPU-minutes."]}}